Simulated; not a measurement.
{"title": "The residual resistivity of RhAl (CsCl type) with H between the sites, 6.1 for each 100 of all its sites", "composition, at.%": {"Rh": 47.1, "Al": 47.1, "H": 5.8}, "the perfect crystal": "RhAl (CsCl type), Pm-3m (221)", "series": ["The residual resistivity of RhAl (CsCl type) with H between the sites", "The residual resistivity of RhAl (CsCl type) with defects, about 6 for each 100 of all the crystal's sites", "The residual resistivity of conductors with H between the sites, about 6 for each 100 of all the crystal's sites"], "method": "The Kubo–Greenwood formula, summed by our own script on the levels and velocities of plane-wave PAW DFT in VASP 6.6.1, in r²SCAN, PBEsol and LDA, all on structures that PBEsol relaxed at 400 eV on 2×2×2 k-points. Each method has one self-consistent run on each cell, on 8 other inequivalent k-points, at 400 eV, with a Gaussian smearing of 0.1 eV and the PBE PAW datasets H, Al and Rh. The runs have no spin, and no moments were tried. A periodic cell conducts perfectly by itself, so each one's conductivity, as a mean over directions, was summed with an added scattering rate η of 0.1 to 0.5 eV (a Lorentzian's half width), and fitted to 1/(ρ + aη) + cη. The result is the cells' mean ρ, and the extrapolation is our own. The atoms are at rest, so it leaves out phonons, as well as grain boundaries, surfaces, spin–orbit coupling and localisation beyond the cell.", "structures found by": "Three supercells of different shapes each had 106 Rh and 106 Al sites. In each, 13 H atoms were put at random, but at least 2.1 Å apart, on images of one place. That place is the lowest that the learned potential PET-MAD found for a lone one, by relaxing it from 4 holes and points between neighbours. Each cell was shaken and relaxed on PET-MAD, and PBEsol then relaxed its atoms and its cell. The disorder is frozen in, and wasn't annealed. We didn't calculate whether the crystal would hold so much, or would hold it in this form, so a real film may instead have other defects, clusters or a second phase.", "our tests": "We compared about 680 of our results with about 3 defects for each 100 sites, in PBEsol, with the dilute limit by another method and program, which they needn't match exactly. In hosts with ample carriers, about 530 defects with no spin gave a median of 0.99 times that limit, with four fifths between 0.78 and 1.22 times, and all between 0.3 and 2.5. Another 70 weak scatterers, whose limit is under 5 µΩ·cm, gave 0.8 to 2.3 times, and 34 that were run with spin 0.2 to 1.9. In semimetals and other hosts with few carriers, 46 gave 0.1 to 3.3 times. That leaves out the cases that we call unresolved and ten whose guests lay in another place, and no larger amount was compared. The functionals share these errors, so their spread is no bound on them.", "lab check": "This method narrowly passed its lab check on crystals. r²SCAN (or PBEsol, for three with moments) was off by a factor of 1.32 on average, where our limit for passing is 1.35, against the measured residual resistivities of 21 crystals with 2 to 26% of vacancies or solutes. It gave 0.6 to 1.3 times the measured value, but 3.5 times for one nitride whose perfect crystal is unstable. It put in the right order all ten pairs that differ only in amount, and whose measured values differ by over 20%. None had interstitials or exchanged atoms, and none was of NiAl, TiN, Ru, Mo, Rh or Ir.", "results": {"r²SCAN": {"the residual resistivity, in µΩ·cm": 26.2, "the same from each cell alone, µΩ·cm": [19.7, 28.2, 30.8], "the same from η of 0.2 to 0.6 eV, µΩ·cm": 31.3, "the same for the perfect crystal, which should give zero, µΩ·cm": 0.7, "states at the Fermi level, per eV and atom": 0.34, "the perfect crystal's states there": 0.23}, "PBEsol": {"the residual resistivity, in µΩ·cm": 25.0, "the same from each cell alone, µΩ·cm": [21.3, 25.3, 28.4], "the same from η of 0.2 to 0.6 eV, µΩ·cm": 29.6, "the same for the perfect crystal, which should give zero, µΩ·cm": 0.7, "states at the Fermi level, per eV and atom": 0.37, "the perfect crystal's states there": 0.25}, "LDA": {"the residual resistivity, in µΩ·cm": 24.5, "the same from each cell alone, µΩ·cm": [21.5, 24.4, 27.6], "the same from η of 0.2 to 0.6 eV, µΩ·cm": 28.9, "the same for the perfect crystal, which should give zero, µΩ·cm": 0.7, "states at the Fermi level, per eV and atom": 0.37, "the perfect crystal's states there": 0.25}}, "the methods' range, as % of their mean": 7, "the resistivity over the number of defects for each 100 of all the sites, µΩ·cm": {"r²SCAN": 4.3, "PBEsol": 4.1, "LDA": 4.0}, "the relaxed cells, in PBEsol": {"density, g/cm³": 8.05, "the perfect crystal's density, g/cm³": 8.22, "swelling over the perfect crystal with as many sites, % by volume (unsure by 0.5 points or more)": 2.3, "a guest's mean number of host atoms within 1.25 times its distance from the second nearest": {"Rh": 2.0, "Al": 0.7}, "the largest principal strain of any cell against the perfect crystal, at equal volumes, % (unsure by up to 2 points)": 2.1, "rms move of the atoms from their sites, Å": 0.07, "shortest and typical distance from an atom of the first element to the nearest of the second, Å": {"H–H": [1.98, 3.86], "H–Al": [2.01, 2.11], "H–Rh": [1.64, 1.66], "Al–Al": [2.87, 2.94], "Al–Rh": [2.45, 2.53], "Rh–Rh": [2.84, 2.95]}}, "the first cell": {"vectors, Å": [[-0.006, -11.853, 5.918], [3.064, -5.934, -11.854], [15.271, 2.967, 2.951]], "atoms, Å": [["H", 7.64, -5.97, -2.97], ["H", 4.58, -11.86, -5.86], ["H", 1.51, -2.95, -2.98], ["H", 4.58, -2.93, 0.0], ["H", 6.22, -10.37, -2.96], ["H", 16.81, -5.94, -2.94], ["H", 10.69, -2.96, -5.96], ["H", 12.3, -0.02, -1.48], ["H", 7.64, -8.9, 2.93], ["H", 15.21, -4.42, -0.05], ["H", 13.75, -2.91, 0.01], ["H", 4.57, -5.94, 2.97], ["H", 3.34, -11.8, -7.4], ["Al", 4.67, -10.3, -7.44], ["Al", 4.58, -16.31, -4.46], ["Al", 4.56, -13.4, -4.44], ["Al", 4.56, -13.35, -1.49], ["Al", 4.6, -10.36, -4.43], ["Al", 4.55, -10.37, -1.46], ["Al", 4.54, -10.38, 1.46], ["Al", 4.54, -10.38, 4.44], ["Al", 4.63, -7.42, -7.43], ["Al", 4.59, -7.39, -4.46], ["Al", 4.55, -7.39, -1.45], ["Al", 4.56, -7.42, 1.44], ["Al", 4.58, -7.43, 4.45], ["Al", 4.6, -4.46, -7.41], ["Al", 4.59, -4.43, -4.47], ["Al", 4.59, -4.45, -1.47], ["Al", 4.6, -4.45, 1.48], ["Al", 7.7, -10.36, -7.42], ["Al", 4.6, -13.31, 1.46], ["Al", 4.61, -1.43, -1.5], ["Al", 4.6, -1.46, 1.49], ["Al", 7.64, -16.31, -4.47], ["Al", 7.68, -13.37, -4.48], ["Al", 7.62, -13.35, -1.51], ["Al", 7.73, -10.38, -4.49], ["Al", 7.68, -10.37, -1.47], ["Al", 7.63, -10.39, 1.43], ["Al", 7.63, -10.39, 4.44], ["Al", 7.67, -7.42, -7.43], ["Al", 7.69, -7.42, -4.5], ["Al", 7.67, -7.43, -1.44], ["Al", 7.67, -7.4, 1.43], ["Al", 7.68, -7.41, 4.45], ["Al", 10.7, -13.36, -4.47], ["Al", 7.62, -4.47, -7.43], ["Al", 7.61, -4.43, -4.47], ["Al", 7.67, -4.43, -1.48], ["Al", 7.7, -4.46, 1.47], ["Al", 7.68, -4.45, 4.43], ["Al", 7.6, -13.32, 1.47], ["Al", 7.66, -1.46, -1.52], ["Al", 7.66, -1.47, 1.48], ["Al", 10.7, -7.41, -7.42], ["Al", 7.63, -10.36, 7.39], ["Al", 10.69, -13.32, -1.53], ["Al", 10.71, -10.39, -4.46], ["Al", 10.7, -10.4, -1.51], ["Al", 10.7, -10.39, 1.42], ["Al", 10.69, -10.37, 4.44], ["Al", 10.72, -7.43, -4.48], ["Al", 10.72, -7.44, -1.48], ["Al", 10.73, -7.41, 1.45], ["Al", 10.72, -7.42, 4.44], ["Al", 13.75, -13.35, -4.46], ["Al", 10.69, -4.46, -7.44], ["Al", 10.71, -4.45, -4.46], ["Al", 10.69, -4.44, -1.5], ["Al", 10.67, -4.46, 1.47], ["Al", 10.69, -4.46, 4.43], ["Al", 10.67, -1.48, -4.47], ["Al", 10.64, -1.49, -1.51], ["Al", 10.63, -1.49, 1.51], ["Al", 13.73, -7.41, -7.41], ["Al", 10.65, 1.51, 1.51], ["Al", 13.77, -13.33, -1.51], ["Al", 13.74, -10.38, -4.46], ["Al", 13.74, -10.4, -1.5], ["Al", 13.77, -10.38, 1.45], ["Al", 13.76, -10.31, 4.41], ["Al", 13.71, -7.42, -4.46], ["Al", 13.69, -7.45, -1.49], ["Al", 13.73, -7.44, 1.48], ["Al", 13.73, -7.41, 4.43], ["Al", 13.73, -7.4, 7.4], ["Al", 13.77, -4.45, -7.41], ["Al", 13.75, -4.44, -4.45], ["Al", 13.67, -4.46, -1.54], ["Al", 13.68, -4.47, 1.52], ["Al", 13.7, -4.46, 4.41], ["Al", 16.73, -10.39, -4.46], ["Al", 13.8, -1.5, -4.46], ["Al", 13.76, -1.49, -1.54], ["Al", 13.7, -1.45, 1.53], ["Al", 13.69, -1.46, 4.43], ["Al", 13.71, 1.52, 1.51], ["Al", 16.8, -4.45, -7.4], ["Al", 16.81, -13.34, -1.49], ["Al", 16.75, -10.42, -1.46], ["Al", 16.8, -10.38, 1.47], ["Al", 1.52, -13.31, 1.47], ["Al", 16.73, -7.41, -4.48], ["Al", 16.75, -7.42, -1.43], ["Al", 1.53, -10.38, -1.48], ["Al", 1.5, -10.37, 1.48], ["Al", 1.5, -10.37, 4.44], ["Al", 16.81, -4.44, -4.47], ["Al", 16.85, -4.42, -1.49], ["Al", 1.55, -7.4, -1.47], ["Al", 1.47, -7.42, 1.45], ["Al", 4.59, -13.42, -7.43], ["Al", 16.82, -1.49, -4.44], ["Al", 1.6, -4.42, -4.5], ["Al", 1.54, -4.42, -1.43], ["Al", 1.47, -4.43, 1.47], ["Al", 1.48, -1.44, -1.47], ["Al", 4.56, -7.41, -10.36], ["Rh", 15.17, -2.96, 5.81], ["Rh", 18.31, -14.8, -2.97], ["Rh", 3.03, -14.8, -5.93], ["Rh", 3.05, -14.83, -2.96], ["Rh", 2.85, -11.86, -5.8], ["Rh", 3.06, -11.86, -2.94], ["Rh", 3.04, -11.85, 0.0], ["Rh", 3.03, -11.85, 2.95], ["Rh", 3.04, -8.9, -8.87], ["Rh", 3.21, -8.92, -5.94], ["Rh", 3.06, -8.89, -2.97], ["Rh", 3.02, -8.89, -0.01], ["Rh", 2.99, -8.89, 2.94], ["Rh", 3.09, -5.93, -8.89], ["Rh", 3.09, -5.95, -5.95], ["Rh", 3.07, -5.91, -2.96], ["Rh", 3.04, -5.9, 0.03], ["Rh", 2.88, -5.94, 2.96], ["Rh", 3.06, -2.96, -5.92], ["Rh", 3.2, -2.95, -2.95], ["Rh", 2.91, -2.94, 0.0], ["Rh", 3.05, 0.0, 0.0], ["Rh", 6.11, -14.83, -5.93], ["Rh", 6.11, -14.87, -2.99], ["Rh", 6.26, -11.86, -5.95], ["Rh", 6.11, -12.01, -3.0], ["Rh", 6.09, -11.85, -0.04], ["Rh", 6.1, -11.82, 2.94], ["Rh", 6.15, -8.9, -8.93], ["Rh", 6.2, -8.9, -5.92], ["Rh", 6.14, -8.73, -2.96], ["Rh", 6.11, -8.89, -0.01], ["Rh", 5.96, -8.89, 2.94], ["Rh", 6.12, -8.91, 5.9], ["Rh", 6.12, -5.95, -8.9], ["Rh", 6.13, -5.94, -5.93], ["Rh", 5.99, -5.88, -2.96], ["Rh", 6.13, -5.92, -0.01], ["Rh", 6.27, -5.95, 2.95], ["Rh", 6.06, -2.96, -5.94], ["Rh", 6.16, -2.94, -2.96], ["Rh", 6.26, -2.96, -0.01], ["Rh", 6.14, -2.98, 2.94], ["Rh", 6.12, -0.01, -0.01], ["Rh", 9.16, -14.83, -2.98], ["Rh", 9.25, -11.87, -5.96], ["Rh", 9.17, -11.86, -2.99], ["Rh", 9.16, -11.88, -0.03], ["Rh", 9.17, -11.84, 2.94], ["Rh", 9.23, -8.89, -5.96], ["Rh", 9.18, -8.9, -2.97], ["Rh", 9.19, -8.91, 0.0], ["Rh", 9.32, -8.89, 2.94], ["Rh", 9.16, -8.89, 5.9], ["Rh", 9.18, -5.94, -8.9], ["Rh", 9.17, -5.92, -5.94], ["Rh", 9.3, -5.95, -2.98], ["Rh", 9.2, -5.94, -0.03], ["Rh", 9.24, -5.95, 2.94], ["Rh", 9.01, -2.97, -5.95], ["Rh", 9.17, -2.97, -3.01], ["Rh", 9.17, -2.96, -0.01], ["Rh", 9.17, -2.97, 2.96], ["Rh", 9.15, 0.01, -0.01], ["Rh", 12.22, -14.82, -2.97], ["Rh", 12.26, -11.87, -5.94], ["Rh", 12.23, -11.87, -3.0], ["Rh", 12.23, -11.88, -0.06], ["Rh", 12.23, -11.86, 2.79], ["Rh", 12.23, -8.9, -5.95], ["Rh", 12.2, -8.91, -2.98], ["Rh", 12.22, -8.92, -0.02], ["Rh", 12.27, -8.92, 2.95], ["Rh", 12.21, -8.9, 5.92], ["Rh", 12.21, -5.93, -8.89], ["Rh", 12.21, -5.91, -5.95], ["Rh", 12.2, -5.94, -2.99], ["Rh", 12.22, -5.92, -0.01], ["Rh", 12.22, -5.94, 2.96], ["Rh", 12.2, -5.93, 5.92], ["Rh", 12.37, -2.96, -5.94], ["Rh", 12.21, -2.94, -2.99], ["Rh", 12.09, -2.96, -0.01], ["Rh", 12.18, -2.96, 2.95], ["Rh", 12.13, -0.01, 0.15], ["Rh", 12.16, 0.01, 3.01], ["Rh", 15.27, -14.81, -2.97], ["Rh", 15.26, -11.87, -2.98], ["Rh", 15.28, -11.88, -0.01], ["Rh", 15.27, -11.85, 2.96], ["Rh", 15.24, -8.9, -5.94], ["Rh", 15.2, -8.89, -2.98], ["Rh", 15.26, -8.94, 0.0], ["Rh", 15.29, -8.88, 2.94], ["Rh", 15.26, -8.86, 5.92], ["Rh", 15.25, -5.93, -5.9], ["Rh", 15.13, -5.94, -2.95], ["Rh", 15.21, -6.05, -0.01], ["Rh", 15.25, -5.93, 2.93], ["Rh", 15.22, -5.91, 5.91], ["Rh", 15.34, -2.97, -5.93], ["Rh", 15.3, -2.98, -2.95], ["Rh", 15.44, -2.76, -0.03], ["Rh", 15.22, -2.96, 2.9], ["Rh", 15.09, 0.07, 0.0], ["Rh", 15.19, 0.02, 2.96]]}, "run_times": ["relaxations with the learned potential PET-MAD, and not DFT, 5 runs (55 to 225 atoms): 26 to 36 s each on 4 vCPUs (AMD EPYC).", "PBEsol relaxation, in VASP, 5 runs (212 to 225 atoms): 332 to 4,625 s each on 32 vCPUs (AMD EPYC, Intel Xeon).", "r²SCAN single point with optical matrix elements, in VASP, 6 runs (212 to 225 atoms): 1,139 to 2,239 s each on 32 vCPUs (AMD EPYC, Intel Xeon).", "PBEsol single point with optical matrix elements, in VASP, 6 runs (212 to 225 atoms): 793 to 2,042 s each on 32 vCPUs (AMD EPYC, Intel Xeon).", "LDA single point with optical matrix elements, in VASP, 6 runs (212 to 225 atoms): 850 to 1,890 s each on 32 vCPUs (AMD EPYC, Intel Xeon)."]}